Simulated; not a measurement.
{"formula": "MgNi6As3P", "space_group": "P-6m2", "property": "orbital make-up of the electronic states", "method": {"name": "r²SCAN, with Löwdin's projections of the states", "program": "our DFT code", "known_error": "In our tests on 61 crystals, our DFT code and VASP agreed within 0.05 eV on a centre and 1 point on a share nine times in ten, but another choice of orbitals often changes a share by 10 to 60% of itself, and typically moves a centre by 0.1 eV, or by 0.3 for an early metal's d and 0.7 for a metal's p."}, "notes": ["Our DFT code projects the states on free atoms' orbitals, made orthogonal by Löwdin's method, and our own script averages over energy, so counts and shares are approximate.", "A shell's centre is the mean energy of the middle 80% of its filled states, over all its element's atoms, and its marks are the means around their 10% and 90% points. Its count includes its share of the bonds, so a formally empty shell has one too.", "Energies are from the Fermi level, and states are counted down to −12 eV, or −17 for As 4s, As 4p and P 3p. A shell may have gaps between its marks, so its centre is a mean and needn't be a level. Weight in a distant band can pull a mark far out, and the centre too.", "Densities of states are of both spins, and are converged to about 5%, except beside narrow peaks and in dips. Those at the Fermi level are averaged over about 0.1 eV, so beside a steep edge they take in its tail.", "The rest of the states lies in shells that aren't named, such as most elements' outer s, or in no orbital, as between the atoms. Most metals' empty p shells aren't projected on, so their neighbours' counts and shares take in part of that weight."], "values": {"filled_shells": {"Ni 3d": {"electrons_per_atom": 8.9, "centre_eV": -2.42, "lower_mark_eV": -4.4, "upper_mark_eV": -1.0}, "As 4s": {"electrons_per_atom": 1.7, "centre_eV": -12.3, "lower_mark_eV": -13.9, "upper_mark_eV": -6.6}, "As 4p": {"electrons_per_atom": 3.9, "centre_eV": -4.87, "lower_mark_eV": -7.3, "upper_mark_eV": -1.5}, "P 3p": {"electrons_per_atom": 4.0, "centre_eV": -5.8, "lower_mark_eV": -7.7, "upper_mark_eV": -2.1}}, "states_at_the_fermi_level_per_eV_per_atom": 0.52, "mean_states_per_eV_per_atom_in_ranges_from_the_fermi_level": {"−1.5 to 0 eV": 0.68, "−0.3 to 0 eV": 0.69, "0 to 0.3 eV": 0.4, "0 to 1.5 eV": 0.45}, "shares_at_the_fermi_level_percent": {"Ni 3d": 64, "As 4p": 18, "P 3p": 8, "As 4s": 4, "the rest": 7}, "states_at_the_fermi_level_per_eV_per_atom_of_its_element": {"Ni 3d": 0.61, "As 4s": 0.067, "As 4p": 0.35, "P 3p": 0.43}}, "structure": {"cell": {"a": 6.814, "c": 3.523}, "sites": [["Mg", "1a", 0, 0, 0], ["Ni", "3j", 0.532, 0.468, 0], ["Ni", "3k", 0.2058, 0.7942, 0.5], ["As", "3k", 0.8181, 0.1819, 0.5], ["P", "1c", "1/3", "2/3", 0]], "relaxed_in": "r²SCAN", "starting_structure": "a calculated one from the Open Quantum Materials Database"}, "ground_state": {"method": "r²SCAN", "program": "our DFT code", "energy_above_hull_meV_per_atom": 58, "magnetic_order": "none"}, "notes_on_the_results": {"notes": ["Within 1.5 eV of the Fermi level the density of states, per eV and atom and averaged over about 0.1 eV, is highest (1.03) at −1.40 eV. Within 1.5 eV of the Fermi level it is lowest (0.31) at +1.30 eV."]}, "run_times": {"this_property": ["Our DFT code, r²SCAN single point with density of states (11 atoms, 360 k-points, 2,299-point k-mesh for the density of states): 35 s on 16 vCPUs (Intel Xeon)."]}}